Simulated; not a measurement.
{"formula": "Tm2Cu(SO4)2(TeO3)2", "space_group": "P-1", "property": "magnetic ground state among collinear orders", "method": {"name": "r²SCAN", "program": "our DFT code", "known_error": "On insulators without a U in our tests, it told rightly whether a magnet has a net moment or is an antiferromagnet in 124 of 135, missed measured ordered moments by 0.4 μB on average, and gave an order to 9 of 22 that really have none. Its competing phases and elements may have used one too. Put on one zero, their energies agreed within 0.13 meV per atom in nine of ten, but about one magnetic run in fifty ended in another state."}, "notes": ["The moments are spins alone, and a site's is that within a sphere whose radius is about 0.4 of its atom's shortest bond.", "A label such as O5 counts that element's sites, in the structure's order.", "The values with spin–orbit coupling rest on a further run, with no atom moved and the spins started along c. All the others leave it out. That run, and the one without it on the same k-points, are VASP's in r²SCAN, since our DFT code can't add it with our PAW files that hold 4f electrons in the core. VASP's hold them there too.", "Tm is calculated as trivalent, with its 4f electrons held in the core, so their moment and levels are left out. Its PAW file is pslibrary's, regenerated with an added f projector that was set by agreement with VASP.", "Tm's empty 4f level may really lie below the conduction band, and narrow the gap.", "The ground state's values with spin–orbit coupling are our DFT code's without it, plus the changes that VASP finds in r²SCAN, since our DFT code can't add it with our PAW files that hold 4f electrons in the core."], "caution": "Some of these results are doubtful; see the notes after them.", "structure": {"cell": {"a": 5.127, "b": 7.77, "c": 8.042, "alpha": 62.46, "beta": 74, "gamma": 85.08}, "sites": [["Tm", "2i", 0.0657, 0.251, 0.5212], ["Cu", "1a", 0, 0, 0], ["Te", "2i", 0.4934, 0.7253, 0.1554], ["S", "2i", 0.2586, 0.7471, 0.7483], ["O", "2i", 0.1441, 0.7423, 0.9379], ["O", "2i", 0.1476, 0.585, 0.7354], ["O", "2i", 0.1763, 0.9237, 0.5915], ["O", "2i", 0.2491, 0.5575, 0.3911], ["O", "2i", 0.2513, 0.9273, 0.16], ["O", "2i", 0.2708, 0.1879, 0.7518], ["O", "2i", 0.4433, 0.2607, 0.2898]], "relaxed_in": "r²SCAN", "starting_structure": "a measured one from the Crystallography Open Database"}, "values": {"magnetic_order_without_4f_moments": "antiferromagnetic", "kind_of_order_is_decided_in_this_method": true, "net_moment_without_4f_moments_μB_per_formula_unit": 0.0, "site_moments_without_4f_moments_μB": {"Cu": [0.69, -0.69], "O5": [0.07, -0.07], "O6": [0.06, -0.06]}, "with_spin_orbit": {"sizes_of_spin_moments_without_4f_moments_μB": {"Cu": 0.68}}, "without_it_on_the_same_k_points": {"sizes_of_spin_moments_without_4f_moments_μB": {"Cu": 0.68}}, "list_of_orders": [{"order": "the ground state's order (spins opposed in all of the Cu–Cu pairs at 5.13 Å, all at 7.77 Å and all at 8.04 Å)", "energy_meV_per_magnetic_atom": -2.8}, {"order": "spins opposed in all of the Cu–Cu pairs at 5.13 Å, none at 7.77 Å and none at 8.04 Å", "energy_meV_per_magnetic_atom": -2.8}, {"order": "spins opposed in all of the Cu–Cu pairs at 5.13 Å, all at 7.77 Å and none at 8.04 Å", "energy_meV_per_magnetic_atom": -2.8}, {"order": "spins opposed in all of the Cu–Cu pairs at 5.13 Å, none at 7.77 Å and all at 8.04 Å", "energy_meV_per_magnetic_atom": -2.8}, {"order": "parallel spins", "energy_meV_per_magnetic_atom": 0}]}, "ground_state": {"method": "r²SCAN", "program": "our DFT code", "energy_above_hull_meV_per_atom": 0}, "notes_on_the_results": {"notes": ["By their coarse meshes of k-points, the list's energies can be several meV off.", "Spins are opposed in all of the Cu–Cu pairs at 5.13 Å. The spins form alternating (111) layers, 4.4 Å apart.", "This is the lowest state found from nine collinear starts. The list's distances and energies, per Cu, are from rougher runs with fewer k-points, on the structure relaxed from parallel spins. With the full k-points, and relaxed only where that promised a gain, this state lies 2.8 meV per Cu below parallel spins. Relaxing this order promised next to no gain, so its structure is the one to which the parallel start relaxed. The list leaves out further states, from 0.0 up.", "Without a U, the gap in r²SCAN of a compound with moments on an open d shell can be several times too narrow."]}}